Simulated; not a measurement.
{"formula": "BaSr", "space_group": "Cmmm", "property": "relaxed structure and formation energy", "method": {"name": "r²SCAN", "program": "dft", "known_error": "On alloys and other crystals with few anions or none in our tests, it missed measured formation enthalpies by 0.05 eV per atom and volumes by 1.5% on average. Its competing phases and elements may have used any of our builds. Put on one zero, their energies agreed within 0.13 meV per atom in nine of ten, but about one magnetic run in fifty ended in another state."}, "notes": ["A learned potential took the relaxation's first steps, and DFT finished it. No distortion of lower symmetry was looked for, except any that an order of spins or orbitals brings, so the crystal may be unstable against one.", "The hull is built from a list of measured and predicted phases of these elements, in the same method. Most of those were relaxed by a learned potential and then loosely by DFT, which in a few left the potential's cell as it was.", "The states at the Fermi level are averaged over about 0.1 eV.", "The formation energy is relative to bcc Ba and fcc Sr (ferromagnetic in r²SCAN, unlike the real metal; the moments lower that metal by about 8 meV per Sr atom).", "The relaxed crystal is itself among the listed phases, one from the Materials Project."], "caution": "Some of these results are doubtful; see the notes after them.", "structure": {"cell": {"a": 5.071, "b": 6.866, "c": 7.091}, "sites": [["Ba", "2a", 0, 0, 0], ["Sr", "2c", 0.5, 0, 0.5]], "relaxed_in": "r²SCAN", "before_relaxation": {"source": "a calculated one from the Materials Project", "space_group": "Cmmm", "cell": {"a": 5.017, "b": 6.931, "c": 6.921}, "sites": [["Ba", "2a", 0, 0, 0], ["Sr", "2c", 0.5, 0, 0.5]]}}, "values": {"formation_energy_eV_per_atom": -0.013, "energy_above_hull_meV_per_atom": 2, "cohesive_energy_eV_per_atom": 1.93, "band_gap_eV": 0.0, "states_at_fermi_level_per_eV_per_atom": 0.67, "unenhanced_sommerfeld_coefficient_mJ_per_K2_per_mol_of_atoms": 1.59, "density_g_per_cm3": 3.03, "volume_Å3_per_atom": 61.72, "magnetic_order": "ferromagnetic", "kind_of_order_is_decided_in_this_method": true, "net_moment_μB_per_formula_unit": 0.09, "dimensions_of_bonding": 3, "is_polar": false, "nearest_neighbours_Å": {"Ba–Ba": 4.27, "Sr–Sr": 4.27}, "neighbours": {"Ba": "4 Ba at 4.27 Å and 8 Sr (4 at 4.36 and 4 at 4.94 Å)", "Sr": "4 Sr at 4.27 Å and 8 Ba (4 at 4.36 and 4 at 4.94 Å)"}, "lowest_mixture_of_other_formulas": [{"formula": "Ba13Sr2", "space_group": "P-1", "share_of_atoms": 0.548, "formation_energy_eV_per_atom": -0.022, "structure_is_from": "Alexandria"}, {"formula": "BaSr17", "space_group": "C2/m", "share_of_atoms": 0.452, "formation_energy_eV_per_atom": -0.006, "structure_is_by_analogy": true}], "energy_above_that_mixture_meV_per_atom": 2}, "notes_on_the_results": {"notes": ["Another structure of this formula, one built by analogy in space group C2/m, lies 3 meV per atom below the crystal, which counts as a tie, and has nearly the same volume.", "DFT often gives a metal weak moments that the real one lacks, so this one's may not be real."]}, "run_times": {"relaxation_and_ground_state": ["The learned potential PET-MAD, first guess at the structure, which DFT may not use (2 atoms): 13 s on 4 vCPUs (AMD EPYC).", "r²SCAN single point, 12 runs: from 4 s (2 atoms, 480 k-points, light settings) to 43 s (4 atoms, 240 k-points, spin-polarised, light settings) on 4 vCPUs, summing to 2.5 min.", "r²SCAN relaxation, 3 runs (2 atoms): from 28 s (800 k-points, 7 steps) to 83 s (1,690 k-points, spin-polarised, 5 steps) on 4 vCPUs (Intel Xeon 6975P-C), summing to 3.0 min.", "r²SCAN relaxation (2 atoms, 1,690 k-points, 4 steps): 8 s on 16 vCPUs (AMD EPYC).", "r²SCAN single point with band energies (2 atoms, 1,690 k-points, bands at 292 k-points, spin-polarised): 72 s on 4 vCPUs (Intel Xeon 6975P-C).", "Together these used 30 vCPU-minutes."]}}